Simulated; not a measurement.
{"formula": "BiF3", "space_group": "P6_3/mmc", "property": "band gap", "method": {"name": "HSE06, without phonons or spin–orbit coupling, but for the values that name the coupling", "program": "dft", "known_error": "In our tests on 56 compounds of Tl, Pb or Bi, HSE06 without spin–orbit coupling missed the measured gap by 0.5 eV on average, and was usually too wide."}, "notes": ["HSE06's band edges were sought on its k-mesh, at points where the ground state's bands lie at or near their edges, and where its own levels pointed to a narrower gap. So a place that symmetry doesn't fix is usually taken from those bands, and is only rough.", "The change that spin–orbit coupling makes to the gap is from HSE06 made self-consistent with it.", "In our tests on 16 gaps under 4 eV, HSE06 with the coupling was 0.2 eV narrower than measured on average, and it can be 1 eV narrower in an ionic crystal.", "Coordinates of k are in the reciprocal axes of the conventional cell."], "caution": "The crystal's structure or ground state is in some doubt; see the notes after the results.", "structure": {"cell": {"a": 4.079, "c": 7.155}, "sites": [["Bi", "2c", "1/3", "2/3", 0.25], ["F", "2b", 0, 0, 0.25], ["F", "4f", "1/3", "2/3", 0.5781]], "relaxed_in": "r²SCAN", "starting_structure": "a calculated one from the Open Quantum Materials Database"}, "values": {"band_gap_eV": 6.78, "gap_type": "indirect, but nearly direct", "valence_top_at": "near k = (0.5, 0, 0.47)", "conduction_bottom_at": "near k = (0.5, 0, 0.36)", "least_direct_gap_eV": 6.79, "least_direct_gap_at": "near k = (0.5, 0, 0.41)", "band_gap_with_spin_orbit_eV": 5.7, "least_direct_gap_with_spin_orbit_eV": 5.72}, "ground_state": {"method": "r²SCAN", "program": "dft", "energy_above_hull_meV_per_atom": 40, "band_gap_eV": 5.87, "band_gap_with_spin_orbit_eV": 4.78, "magnetic_order": "none"}, "notes_on_the_results": {"notes": ["At their nearest, the two edges' k-points lie 0.10 Å⁻¹ apart.", "The remaining notes are on the crystal's structure and ground state.", "The crystal lies 40 meV per atom above another structure of this formula, in space group Pnma."]}, "run_times": {"this_property": ["HSE06 single point with band energies, 2 runs (8 atoms): 4 s (48 k-points, bands at 4 k-points) and 12 s (75 k-points, bands at 9 k-points) on 16 vCPUs.", "HSE06+SOC single point with band energies (8 atoms, 48 k-points, bands at 4 k-points): 42 s on 16 vCPUs (Intel Xeon).", "Together these used 15 vCPU-minutes."]}}